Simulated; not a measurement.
{"formula": "Ba4UTi3O12", "space_group": "I4/mmm", "property": "magnetic ordering temperature, exchange couplings and magnons", "method": {"name": "r²SCAN+U (U = 1 eV on uranium and 1.4 eV on Ti) fit to collinear orders' energies, with a classical Monte Carlo", "program": "The DFT code and UppASD 6.0.2", "known_error": "On oxides and fluorides with a U it was mostly too low, and came within a quarter of the measured ordering temperature for 7 of 9 in our first test but only 1 of 11 in a second, where it gave 0.1 to 2 times the measured one, and it was far too high for a ferromagnetic iodide."}, "notes": ["The couplings are from the energies of collinear orders, with the relaxed crystal held. 17 runs were made, in cells of up to 80 atoms. The k-meshes have 16 to 36 points.", "The Curie–Weiss temperature is much rougher than an ordering temperature, and can have the wrong sign where couplings compete.", "With the same couplings, quantum spins S would have mean-field and Curie–Weiss temperatures (S + 1)/S times as large as these classical ones.", "With a U the couplings and magnons may still be too strong. Classical spins order too low, which can hide that in the temperature.", "An element's sites are numbered as they come in the structure.", "The remaining notes are on the crystal's structure and ground state.", "The ground state's moments on uranium are the spins alone, without the orbital moments that spin–orbit coupling brings. The real moments on uranium, and their order, may be quite different, or they may vanish.", "In our tests on oxides, the gap in r²SCAN with a U missed measured ones by 0.5 eV on average, and was about as often too wide as too narrow.", "r²SCAN+U can choose the wrong magnetic order, or give one to a crystal that really has none.", "With a U, an order of the d orbitals can distort a crystal far more than it really does."], "values": {"neel_temperature_K": null}, "structure": {"cell": {"a": 8.251, "c": 8.175}, "sites": [["Ba", "8f", 0.25, 0.25, 0.25], ["U", "2a", 0, 0, 0], ["Ti", "2b", 0, 0, 0.5], ["Ti", "4c", 0, 0.5, 0], ["O", "4d", 0, 0.5, 0.25], ["O", "4e", 0, 0, 0.2598], ["O", "8i", 0.2572, 0, 0], ["O", "8j", 0.2389, 0.5, 0]], "relaxed_in": "r²SCAN+U (U = 1 eV on uranium and 1.4 eV on Ti)", "starting_structure": "a calculated one from the Alexandria database"}, "ground_state": {"method": "r²SCAN+U", "program": "dft", "energy_above_hull_meV_per_atom": 30, "magnetic_order": "antiferromagnetic"}, "notes_on_the_results": {"notes": ["Because of the f moments of U, none of the figures below is given as a value.", "They are fitted to E = −Σ J e·e over pairs of unit vectors, so a positive J favours parallel spins. There are 8 couplings, out to 8.3 Å, which take in those of longer bonds. Of the couplings, 1 is too small to tell from none, and taken as none. The fit misses the energies by 0.01 meV per spin, where those energies span 4.9 meV per spin. The spins are U 1.0 and Ti1 1.0 μB, by the orders' net moments. Spin–orbit coupling is left out, and the functional describes the f moments of U badly, so what follows may be far from the truth.", "The chief couplings in meV, each with the first atom's number of such neighbours and how their spins lie: U–Ti1 −0.68 (2 at 4.09 Å, opposed), +0.89 (4 at 5.83 Å, parallel); U–U −0.05 (8 at 7.12 Å, opposed), −0.12 (2 at 8.18 Å, parallel), −0.15 (4 at 8.25 Å, parallel); Ti1–Ti1 −0.03 (8 at 7.12 Å, opposed), +0.15 (4 at 8.25 Å, parallel).", "All of one atom's couplings add up to: U +4.45, Ti1 +5.77 meV. In such a sum each counts as positive where it favours this order. In the model, parallel spins lie 1.7 meV per spin above this order, with the structure held.", "In the model this order is stable against every small turn, so no spiral, canting or other order lies lower.", "In a classical Monte Carlo (UppASD) it orders at 14 K, against 20 K in mean field. The Curie–Weiss temperature is +6.9 K for these classical spins.", "Magnons, by UppASD's linear spin-wave theory without anisotropy: their band is 17 meV wide, and long waves travel at 3.2 km/s in the fastest direction and 1.7 in the slowest.", "The remaining notes are on the crystal's structure and ground state.", "The crystal's relaxation began in space group Im-3m with 20 atoms in the primitive cell, and didn't keep that symmetry."]}, "run_times": {"this_property": ["r²SCAN+U single point, 17 runs (spin-polarised): from 35 s (40 atoms, 36 k-points) to 5.5 min (80 atoms, 16 k-points) on 16 vCPUs (Intel Xeon), summing to 38 min.", "UppASD, classical Heisenberg Monte Carlo temperature scan with the model's ground state and spin waves (4 spins and 38 couplings per cell, supercells of some thousands of spins): 23 s on 16 vCPUs (AMD EPYC).", "Together these used 10 vCPU-hours."]}}